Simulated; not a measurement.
{"formula": "TaNb4V", "space_group": "P-3m1", "property": "optical response and colour of a metal", "method": {"name": "r²SCAN", "program": "dft", "known_error": "In our tests on 21 metals, its reflectance near 633 nm missed the measured one by 4 percentage points in the median, but by 19 to 28 in copper, TiN and AuAl₂, and in an earlier test by 38 in VN."}, "notes": ["The spectrum is that of independent particles, without local fields or spin–orbit coupling. The free electrons' damping isn't calculated, but taken as 0.1 eV. The transitions between bands are smeared by 0.1 eV, and their lifetimes, which would smooth peaks and dips, are left out.", "A reflectance is a flat surface's at normal incidence, and the colour is that of its mirror reflection in daylight. They and ε are means over polarisations. The film is free-standing and has that mean ε, and the sunlight is AM1.5G. The sphere is far smaller than the wavelength, and a value for a range is a mean over photon energy.", "These are the figures of the magnetic order that is given, and can change much with that order. The plasma energy and colour can be far off if the moments are false.", "The lowest plasmon is taken as the first energy at which ε₁ rises through zero with an ε₂ under 2, or under 5 if that zero is sharp. The strongest peak of energy loss can lie far higher. Over 8 eV ε₁ often grazes zero, so the plasmon can be many eV wide, and another zero could have counted. Its energy hasn't been tested against measurement.", "The remaining notes are on the crystal's structure and ground state.", "r²SCAN can give a metal moments that are too large, or that the real one lacks, and can choose the wrong order."], "structure": {"cell": {"a": 4.621, "c": 5.672}, "sites": [["Ta", "1a", 0, 0, 0], ["Nb", "2d", "1/3", "2/3", 0.1769], ["Nb", "2d", "1/3", "2/3", 0.6718], ["V", "1b", 0, 0, 0.5]], "relaxed_in": "r²SCAN", "starting_structure": "a calculated one from the Alexandria database"}, "values": {"unscreened_plasma_energy_of_free_electrons_eV": 5.15, "least_unscreened_plasma_energy_over_polarisations_eV": 4.82, "polarisation_of_plasmon_and_onset": "along c", "lowest_plasmon_eV": 10.5, "interband_onset_eV": null, "reflectance_percent": {"450 nm": 54, "550 nm": 57, "633 nm": 59, "650 nm": 61}, "permittivity_at_633_nm": {"ε1": -5.5, "ε2": 19}, "interband_ε2": {"0.5 eV": 189, "0.75 eV": 83, "1 eV": 51, "1.25 eV": 32, "1.5 eV": 23, "2 eV": 18, "3 eV": 17, "5 eV": 18}, "plasmonic_quality_−ε1/ε2_at_633_nm": 0.29, "colour_CIELAB": {"L*": 80, "a*": 0, "b*": 2, "C*": 2}, "sunlight_absorbed_by_an_opaque_piece_percent": 32, "daylight_through_a_10_nm_film_percent": 21, "width_of_hyperbolic_range_eV": 0.0, "absorption_of_a_small_sphere_in_water_um2_per_um3": {"400 to 700 nm": 14, "700 to 1350 nm": 3.6}, "mean_interband_ε2_from_800_to_2500_nm": 63}, "ground_state": {"method": "r²SCAN", "program": "dft", "energy_above_hull_meV_per_atom": 53, "magnetic_order": "ferromagnetic"}, "notes_on_the_results": {"notes": ["The free electrons' plasma energy is 5.15 eV (4.8 across c and 5.7 along c). The plasmon is given for light polarised along c, where the crystal conducts best. That polarisation's ε₁ first rises through zero at 3.51 eV, but with an ε₂ of 15 that is too damped to count as a plasmon. The lowest zero that is sharp, or has little loss, is the plasmon at 10.50 eV.", "Up to 8 eV, the mean ε₂ of the transitions between bands has a local peak of 20 at 4.7 eV. For light polarised along c, the ε₂ of the transitions between bands is already over 1 at 0.3 eV, the lowest energy that is looked at, so no onset is given. A clear window, in which it stays under 1 just above the plasmon, is looked for only where the plasmon lies under 5 eV.", "The absorption of a small sphere of it in water has no strong, clear peak between 0.5 and 5 eV. The sphere's plasmon needs ε₁ near −3.5 and a small ε₂.", "From 3.51 eV to 3.96 eV, ε₁ is negative for one polarisation and positive for another, and that is the widest of several such stretches. But to count as hyperbolic it has to be larger in size than ε₂ in both, and no such range is 0.05 eV wide. Within that stretch it comes nearest at 3.80 eV, where ε is −0.45 + 16i across c and 0.42 + 15i along c."]}, "run_times": {"this_property": ["r²SCAN single point with independent-particle optics (6 atoms, 972 k-points, 104 bands, k·p interpolation between the k-points, spin-polarised): 83 s on 4 vCPUs (AMD EPYC)."]}}